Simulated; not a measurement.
{"formula": "YScO3", "space_group": "Pnma", "property": "a calculation that gave no result", "of": {"calculation": "a search for hops in a learned potential", "settings": {"ion": "O", "by": "interstitial"}}, "method": {"name": "a search for hops in a learned potential, for the crystal as relaxed in r²SCAN", "program": "UPET 0.3.1, and the DFT code"}, "notes": ["The remaining notes are on the crystal's structure and ground state.", "The gap in r²SCAN is typically 20 to 30% too narrow, by our tests."], "structure": {"cell": {"a": 5.712, "b": 7.911, "c": 5.421}, "sites": [["Y", "4c", 0.0631, 0.25, 0.4803], ["Sc", "4a", 0, 0, 0], ["O", "4c", 0.4433, 0.25, 0.6292], ["O", "8d", 0.1939, 0.5677, 0.691]], "relaxed_in": "r²SCAN", "starting_structure": "a calculated one from the Materials Project"}, "ground_state": {"method": "r²SCAN", "program": "dft", "energy_above_hull_meV_per_atom": 15, "magnetic_order": "none"}, "notes_on_the_results": {"notes": ["No barrier is given for interstitial O, since the search in the learned potential failed to reach the saddle of a hop that may decide the barrier, and a second search, in PET-OMat, gave no sound path either. So DFT had no sound path to calculate. The search ran in the learned potential PET-MAD, in a supercell of 80 atoms that repeats every 10.8 Å, with the crystal's lattice held. The interstitial and its saddles were then relaxed again in a cell of 320 atoms (15.8 Å), whose energies are given. The potential has no notion of charge. The interstitial can rest in several forms. Form A is at (0.40, 0.03, 0.10), with 1 O at 1.45 Å. Form B, which is 0.10 eV higher, is at (0.06, 0.25, 0.92), with 2 Sc at 2.12 to 2.15 Å and 1 O at 1.47 Å. Form C, which is 0.10 eV higher, is at (0.15, 0.71, 0.21), with 1 O at 1.46 Å. Form D, which is 0.18 eV higher, is at (0.20, 0.03, 0.70), with 2 Sc at 2.06 to 2.09 Å and 1 O at 1.44 Å. Energies are counted from the interstitial's lowest form. The interstitial's lowest hops are one from form A to form D, in which 2 atoms move together, by 3.04 and 0.77 Å, with its saddle at 0.75 eV in the smaller cell; one from form A to form A, in which 2 atoms move together, by 2.65 and 0.77 Å, at 0.75 eV in the smaller cell; one from form D to form D, in which 2 atoms move together, by 2.84 and 0.77 Å, at 0.75 eV in the smaller cell; one from form A to form D, in which 2 atoms move together, by 0.77 and 0.77 Å, at 0.79 eV; one from form C to form D, in which 2 atoms move together, by 2.86 and 0.77 Å, at 0.81 eV. A saddle that is given only for the smaller cell couldn't be followed into the larger. Of 40 candidate hops, 16 were followed to a saddle. As the potential relaxes them, without DFT, the hops that it followed to a saddle cross the crystal along c at 0.75 eV, which fails a check and may be far off. That figure doesn't count as a value. Halfway along, and roughly relaxed by the potential in the smaller cell, one hop whose saddle wasn't reached lies at 0.10 eV. The search broke down there, so that is no result. Its band had its highest image at 15.52 eV when given up, which is no result either. The search was then repeated with PET-OMat as the potential. As the potential relaxes them, without DFT, the hops that it followed to a saddle cross the crystal along a at 0.47 eV, which fails a check and may be far off. That figure doesn't count as a value. Halfway along, and roughly relaxed by the potential in the smaller cell, one hop whose saddle wasn't reached lies at 0.35 eV. The search broke down there, so that is no result. Its band had its highest image at 23.77 eV when given up, which is no result either. Every barrier, place, length and energy here, but the perfect crystal's, comes from structures that the learned potential relaxed and DFT didn't. Fixed settings of the search for hops, unless a run says otherwise: BFGS relaxes the defect's forms to 0.015 eV/Å or for 150 steps, whichever comes first. A band starts with 5 to 9 images between its ends, and has springs of 1 eV/Å² and the improved tangent. FIRE moves it to 0.3 eV/Å or for 25 steps, and then, with its top image climbing and looser limits for the others, to 0.04 eV/Å or for 80 steps. A band that passes a resting place is split there. A top image that hasn't settled is then moved on its own, by BFGS. A hop is given up if its ends relax to other places, if over 0.12 eV/Å is left on its top image, or if an atom jumps over 2.2 Å between images. In a larger cell BFGS relaxes each form and saddle to 0.01 eV/Å or for 110 steps, with a saddle kept from moving along its band. Any band still running 120 minutes into the search is stopped, and so is any relaxation at 180 minutes. Within one search, any second potential only recalculates the energies, with no atom moved, and its figures aren't given here."]}, "run_times": {"this_calculation": ["The learned potential PET-MAD, relaxations and nudged elastic bands for an interstitial's hops (81 atoms, at least 16 paths, minima and saddles relaxed again with 321 atoms): 99 min on 16 vCPUs (Intel Xeon).", "The learned potential PET-OMat, relaxations and nudged elastic bands for an interstitial's hops (81 atoms, at least 11 paths, minima and saddles relaxed again with 321 atoms): 33 min on 16 vCPUs (Intel Xeon).", "Together these used 35 vCPU-hours."]}}